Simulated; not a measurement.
{"formula": "BiFeO3", "space_group": "R3c", "property": "core-level binding energy in X-ray photoemission", "of": {"line": "O 1s"}, "method": {"name": "HSE06 without the valence electrons' spin–orbit coupling, with a core electron taken out of one atom in a supercell of 80 atoms, and the valence electrons relaxed (ΔSCF)", "program": "dft", "known_error": "In our tests without moments, this calculation in HSE06 missed 25 measured lines of B to Ti by 0.45 eV on average, mostly on the low side."}, "notes": ["The spins were started in the crystal's antiferromagnetic order, but without its U.", "Counted from the valence band's top, an energy tells as much of that top as of the atom's charge, and a spectrum that is counted from the Fermi level would lie higher.", "The energies are the calculation's own, with no measured line to set their scale. In the supercell, the DFT code's search for a lower state of the electrons was off. Satellites, vibrations and surfaces are left out.", "The remaining notes are on the crystal's structure and ground state.", "In our tests on oxides, the gap in r²SCAN with a U missed measured ones by 0.5 eV on average, and was about as often too wide as too narrow.", "r²SCAN+U can choose the wrong magnetic order, or give one to a crystal that really has none."], "structure": {"cell": {"a": 5.587, "c": 13.907}, "sites": [["Bi", "6a", 0, 0, 0], ["Fe", "6a", 0, 0, 0.2207], ["O", "18b", 0.1094, 0.352, 0.2853]], "relaxed_in": "r²SCAN+U (U = 2.5 eV on Fe)", "starting_structure": "a measured one from the Crystallography Open Database"}, "values": {"binding_energy_from_the_valence_band_top_eV": 526.68, "counted_from": "the valence band's top"}, "ground_state": {"method": "r²SCAN+U", "program": "dft", "energy_above_hull_meV_per_atom": 4, "magnetic_order": "antiferromagnetic"}, "notes_on_the_results": {"notes": ["The same calculation in plain r²SCAN gives 528.12 eV. Part of that difference is the core's own, and alike in all of the element's crystals.", "The hole leaves the supercell charged. The DFT code adds 0.25 eV for its periodic images, with the electrons' permittivity of 7.5 to 8.5 that it gives in PBEsol+U."]}, "run_times": {"this_property": ["HSE06 single point (10 atoms, 72 k-points, spin-polarised): 36 s on 16 vCPUs (AMD EPYC).", "PBEsol+U DFPT permittivity and Born charges with their ground state (10 atoms, 196 k-points, 256-point k-mesh for the field's response in a reduced basis, spin-polarised): 2.9 min on 16 vCPUs (AMD EPYC).", "pydefect, image-charge correction: 3 s on 4 vCPUs (AMD EPYC).", "HSE06 ΔSCF core-level binding energy from a ground state and a core-hole run (80 atoms, 9 k-points, spin-polarised): 86 min on 32 vCPUs (AMD EPYC).", "r²SCAN+U single point (10 atoms, 72 k-points, spin-polarised): 11 s on 4 vCPUs (AMD EPYC).", "r²SCAN single point (10 atoms, 72 k-points, spin-polarised): 13 s on 4 vCPUs (AMD EPYC).", "r²SCAN ΔSCF core-level binding energy from a ground state and a core-hole run (80 atoms, 9 k-points, spin-polarised): 7.0 min on 16 vCPUs (Intel Xeon).", "Together these used 49 vCPU-hours."]}}